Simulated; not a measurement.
{"formula": "BiFeO3", "space_group": "R3c", "property": "core-level shift in X-ray photoemission", "of": {"line": "O 1s", "reference": "IrO₂, in space group 136"}, "method": {"name": "r²SCAN without a U or spin–orbit coupling, with a core electron taken out of one atom in a supercell of 80 atoms, and the valence electrons relaxed (ΔSCF). Our own script subtracts the reference crystal's result", "program": "VASP 6.6.1, with our DFT code and pydefect 0.10.1 for a charged supercell's images", "known_error": "Our only tests on magnets were ten lines of Fe, Co, Ni, NiO, Co₃Sn₂S₂, CuBi₂O₄ and VN (to which r²SCAN gives moments), of which divalent Cu's lay 1.5 eV below the measured one, and the others from 0.7 below to 0.4 above, while in ionic oxides without moments most lines were about 1 eV too high."}, "notes": ["The spins were started in the crystal's antiferromagnetic order, but without its U. The reference, IrO₂, is calculated with no moments allowed, so any shift includes what the moments themselves do.", "The hole leaves the supercell charged. The screening part includes a correction of +0.25 eV for its periodic images, with the electrons' permittivity of 7.5 to 8.5 that our DFT code gives in PBEsol+U.", "Counted from the valence band's top, as the known error's measurements of such crystals are too, a shift tells as much of that top as of the atom's charge. Counted from the Fermi level, as most spectra are, the line would lie higher by up to that top's real distance from the conduction band. The top is r²SCAN's, whose error differs between kinds of state, so a small shift between two crystals with unlike tops may be the functional's.", "A positive shift is a higher binding energy than the reference's. The initial-state part is from the level's depth in the ground state, and the screening part is positive where the hole is screened less well than in the reference. Satellites, vibrations and surfaces are left out.", "The level's depth is from the crystal's own cell, and the screening part from two runs of the supercell with the same settings, with the hole and without. There the hole's atom is a species of its own, and the others may have softer PAW files.", "The reference was calculated at its measured structure.", "The remaining notes are on the crystal's structure and ground state.", "In our tests on oxides, the gap in r²SCAN with a U missed measured ones by 0.5 eV on average, and was about as often too wide as too narrow.", "r²SCAN+U can choose the wrong magnetic order, or give one to a crystal that really has none."], "values": {"binding_energy_from_the_valence_band_top_eV": 528.14, "binding_energy_shift_eV": -1.86, "initial_state_part_eV": -2.46, "screening_part_eV": 0.6, "counted_from": "the valence band's top", "reference_counted_from": "the Fermi level"}, "structure": {"cell": {"a": 5.587, "c": 13.907}, "sites": [["Bi", "6a", 0, 0, 0], ["Fe", "6a", 0, 0, 0.2207], ["O", "18b", 0.1094, 0.352, 0.2853]], "relaxed_in": "r²SCAN+U (U = 2.5 eV on Fe)", "starting_structure": "a measured one from the Crystallography Open Database"}, "ground_state": {"method": "r²SCAN+U", "program": "our DFT code", "energy_above_hull_meV_per_atom": 4, "magnetic_order": "antiferromagnetic"}, "run_times": {"this_property": ["Our DFT code, PBEsol+U DFPT permittivity and Born charges with their ground state (10 atoms, 196 k-points, 256-point k-mesh for the field's response in a reduced basis, spin-polarised): 2.9 min on 16 vCPUs (AMD EPYC).", "pydefect, image-charge correction: 3 s on 4 vCPUs (AMD EPYC).", "Its runs, timed or not, include those on its reference."]}}